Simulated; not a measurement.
{"formula": "Bi3O2(AsO4)2", "space_group": "P-1", "property": "magnetic ground state among collinear orders", "method": {"name": "r²SCAN", "program": "dft", "known_error": "On insulators without a U in our tests, it told rightly whether a magnet has a net moment or is an antiferromagnet in 124 of 135, missed measured ordered moments by 0.4 μB on average, and gave an order to 9 of 22 that really have none. Its competing phases and elements may have used any of our builds. Put on one zero, their energies agreed within 0.13 meV per atom in nine of ten, but about one magnetic run in fifty ended in another state."}, "notes": ["The moments are spins alone, and a site's is that within a sphere whose radius is about 0.4 of its atom's shortest bond.", "A label such as O2 counts that element's sites, in the structure's order.", "The values with spin–orbit coupling rest on a further run, with no atom moved and the spins started along c. All the others leave it out.", "Where the moments lie on non-metals, the gap in r²SCAN can be far narrower than a hybrid functional's."], "caution": "Some of these results are doubtful; see the notes after them.", "values": {"magnetic_order": "antiferromagnetic", "kind_of_order_is_decided_in_this_method": true, "net_moment_μB_per_formula_unit": 0.0, "site_moments_μB": {"O2": [0.17, -0.17], "O5": [0.71, -0.71]}, "with_spin_orbit": {"sizes_of_spin_moments_μB": {"O": {"from": 0.0, "to": 0.71}}}, "without_it_on_the_same_k_points": {"sizes_of_spin_moments_μB": {"O": {"from": 0.0, "to": 0.71}}}, "list_of_orders": [{"order": "the ground state's order (spins opposed in none of the O5–O5 pairs at 4.73 Å, all at 5.16 Å, none at 6.02 Å and none at 7.00 Å)", "energy_meV_per_magnetic_atom": -3.2}, {"order": "spins opposed in none of the O5–O5 pairs at 4.73 Å, all at 5.16 Å, all at 6.02 Å and none at 7.00 Å", "energy_meV_per_magnetic_atom": -3.2}, {"order": "spins opposed in none of the O5–O5 pairs at 4.73 Å, all at 5.16 Å, none at 6.02 Å and all at 7.00 Å", "energy_meV_per_magnetic_atom": -3.1}, {"order": "spins opposed in none of the O5–O5 pairs at 4.73 Å, all at 5.16 Å, all at 6.02 Å and all at 7.00 Å", "energy_meV_per_magnetic_atom": -2.9}, {"order": "spins opposed in all of the O5–O5 pairs at 4.73 Å, none at 5.16 Å, none at 6.02 Å and none at 7.00 Å", "energy_meV_per_magnetic_atom": -2.0}, {"order": "parallel spins", "energy_meV_per_magnetic_atom": 0}]}, "structure": {"cell": {"a": 7.031, "b": 7.247, "c": 9.486, "alpha": 110.26, "beta": 107.13, "gamma": 91.92}, "sites": [["Bi", "2i", 0.1989, 0.3307, 0.4255], ["Bi", "2i", 0.2225, 0.0848, 0.9689], ["Bi", "2i", 0.2725, 0.7496, 0.2], ["As", "2i", 0.2297, 0.4823, 0.8057], ["As", "2i", 0.3089, 0.8718, 0.5924], ["O", "2i", 0.0494, 0.4729, 0.6356], ["O", "2i", 0.1018, 0.9761, 0.1313], ["O", "2i", 0.1167, 0.8788, 0.6648], ["O", "2i", 0.1282, 0.3491, 0.8888], ["O", "2i", 0.1804, 0.3166, 0.1785], ["O", "2i", 0.2697, 0.9652, 0.4473], ["O", "2i", 0.3135, 0.7128, 0.9479], ["O", "2i", 0.3787, 0.6462, 0.5186], ["O", "2i", 0.4093, 0.3821, 0.7344], ["O", "2i", 0.5034, 0.0059, 0.7593]], "relaxed_in": "r²SCAN", "starting_structure": "a calculated one from the Materials Project"}, "ground_state": {"method": "r²SCAN", "program": "dft", "energy_above_hull_meV_per_atom": 61}, "notes_on_the_results": {"notes": ["By their coarse meshes of k-points, the list's energies can be several meV off.", "Spins are parallel out to 4.73 Å, and opposed in all of the O5–O5 pairs at 5.16 Å and in none at 6.02 Å. That leaves out the O atoms with smaller moments. The spins form (0 1 −1) layers 1.8 to 4.8 Å apart, two up and two down.", "This is the lowest state found from 17 collinear starts. The list's distances and energies, per magnetic atom, are from rougher runs with fewer k-points, on the structure relaxed from parallel spins. With the full k-points, and relaxed only where that promised a gain, this state lies 3.2 meV per magnetic atom below parallel spins. Relaxing this order promised next to no gain, so its structure is the one to which the parallel start relaxed. The list leaves out further states, from −1.8 up. The atoms that count as magnetic here are 1/10 of the O."]}}